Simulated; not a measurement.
{"formula": "K2CoO2", "space_group": "P2_1/c", "property": "magnetic ordering temperature, exchange couplings and magnons", "method": {"name": "r²SCAN linear response, with a classical Monte Carlo", "program": "The DFT code and UppASD 6.0.2"}, "notes": ["The spins are turned slightly, with all the electrons free to relax, and the energy is mapped on E = −Σ J e·e over pairs of unit vectors, so a positive J favours parallel spins.", "The response leaves out the U with which the crystal was relaxed.", "The Curie–Weiss temperature is much rougher than an ordering temperature, and can have the wrong sign where couplings compete.", "A coupling's neighbours are the number of such pairs that an atom of its first site has, on average.", "With the same couplings, quantum spins S would have mean-field and Curie–Weiss temperatures (S + 1)/S times as large as these classical ones.", "An element's sites are numbered as they come in the structure.", "The remaining notes are on the crystal's structure and ground state.", "In our tests on oxides, the gap in r²SCAN with a U missed measured ones by 0.5 eV on average, and was about as often too wide as too narrow.", "r²SCAN+U can choose the wrong magnetic order, or give one to a crystal that really has none."], "caution": "The crystal's structure or ground state is in some doubt; see the notes after the results.", "values": {"neel_temperature_K": null, "mean_field_temperature_K": null, "curie_weiss_temperature_K": -353, "model_keeps_the_order": true, "magnon_bandwidth_meV": null, "mean_spins_with_what_they_induce_μB": {"Co": 2.89}, "chief_couplings": [{"pair": "Co–Co", "distance_Å": 2.64, "neighbours": 1, "spins": "opposed", "J_meV": -91.0}, {"pair": "Co–Co", "distance_Å": 4.88, "neighbours": 3, "spins": "opposed", "J_meV": -0.3}, {"pair": "Co–Co", "distance_Å": 6.21, "neighbours": 2, "spins": "parallel", "J_meV": 0.19}]}, "structure": {"cell": {"a": 6.532, "b": 9.474, "c": 6.896, "beta": 116.74}, "sites": [["K", "4e", 0.2172, 0.0851, 0.3968], ["K", "4e", 0.2508, 0.7375, 0.6392], ["Co", "4e", 0.3025, 0.0677, 0.9045], ["O", "4e", 0.0447, 0.1518, 0.7253], ["O", "4e", 0.4885, 0.0175, 0.1962]], "relaxed_in": "r²SCAN+U (U = 2.3 eV on Co)", "starting_structure": "a calculated one from the Materials Project"}, "ground_state": {"method": "r²SCAN+U", "program": "dft", "energy_above_hull_meV_per_atom": 7, "magnetic_order": "antiferromagnetic"}, "notes_on_the_results": {"notes": ["In this calculation it is an insulator. The moment on O1 (0.28 μB) counts as induced, and not as a spin. Induced moments are by Hirshfeld's partitioning.", "All of one atom's couplings add up to: Co +92.6 meV. In such a sum each counts as positive where it favours this order. The model fades them out between 7 and 14 Å, and each sum is of the faded ones, though the chief couplings are given whole. In the model, parallel spins lie 92 meV per spin above this order, with the structure held.", "In the model this order is stable against every small turn, so no spiral, canting or other order lies lower.", "In a classical Monte Carlo (UppASD) it is disordered even at a twenty-fifth of the 358 K of mean field, so no ordering temperature or magnons are given. Its couplings of over a twentieth of the strongest join the spins only into small groups.", "The response is on a k-mesh of 48 points, with a smearing of 0.05 eV.", "The remaining notes are on the crystal's structure and ground state.", "The lowest calculated mixture of competing phases rests on the fitted energy of Co, with which that metal's compounds are usually off by 0.1 eV for each of its atoms, and seldom by over 0.3. Alloys and other metal-rich compounds of Co are left out in r²SCAN+U, and one of them might lower the mixture."]}, "run_times": {"this_property": ["r²SCAN single point (20 atoms, 48 k-points, spin-polarised, light settings): 29 s on 16 vCPUs (AMD EPYC).", "r²SCAN single point with exchange couplings (20 atoms, 48 k-points, spin-polarised): 2.4 min on 16 vCPUs (Intel Xeon).", "UppASD, classical Heisenberg Monte Carlo temperature scan with the model's ground state and spin waves (4 spins and 232 couplings per cell, supercells of some thousands of spins): 24 s on 2 vCPUs (AMD EPYC).", "Together these used 47 vCPU-minutes."]}}